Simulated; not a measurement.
{"formula": "Cu4O(PO4)2", "space_group": "P-1", "property": "refractive index and optical absorption", "method": {"name": "r²SCAN by independent particles, moved to HSE06's gap, without excitons, local fields, phonons or spin–orbit coupling", "program": "dft", "known_error": "We have no test on magnets, and in our tests on 54 other crystals with direct gaps over 1.2 eV, it missed the refractive index measured below the gap by 3% on average."}, "notes": ["The onsets share the error of HSE06's gap. In our tests on nine magnetic oxides of copper, HSE06's gap was always wider than the measured one, by 1.4 eV on average.", "The remaining notes are on the crystal's structure and ground state.", "r²SCAN can choose the wrong magnetic order, or give one to a crystal that really has none."], "caution": "Some of these results are doubtful; see the notes after them.", "values": {"refractive_index_at_long_wavelengths": 1.86, "electronic_permittivity": 3.47, "refractive_index_at_589_nm": 1.92, "refractive_index_at_589_nm_by_polarisation": {"nearly perpendicular to the ac plane": 1.82, "at 49° from c": 1.96, "at 26° from a": 1.97}, "birefringence_at_long_wavelengths": 0.13, "birefringence_at_589_nm": 0.155, "abbe_number": 20, "onset_of_direct_absorption_at_1_per_μm_eV": 3.84, "onset_above_band_gap_eV": 0.0, "onset_of_direct_absorption_at_10_per_μm_eV": 3.98, "direct_absorption_at_589_nm_per_μm": 0, "efficiency_of_an_ideal_solar_cell_0.5_μm_thick_by_direct_absorption_percent": 0.2}, "structure": {"cell": {"a": 6.252, "b": 7.567, "c": 8.038, "alpha": 99.77, "beta": 112.16, "gamma": 97.9}, "sites": [["Cu", "2i", 0.0898, 0.3778, 0.2393], ["Cu", "2i", 0.1494, 0.8815, 0.5876], ["Cu", "2i", 0.3434, 0.8253, 0.0635], ["Cu", "2i", 0.3876, 0.6076, 0.7601], ["P", "2i", 0.1281, 0.239, 0.8481], ["P", "2i", 0.5003, 0.284, 0.5777], ["O", "2i", 0.0131, 0.0856, 0.6656], ["O", "2i", 0.0203, 0.7735, 0.0372], ["O", "2i", 0.1488, 0.4296, 0.8065], ["O", "2i", 0.2016, 0.776, 0.7971], ["O", "2i", 0.2476, 0.2925, 0.4628], ["O", "2i", 0.3488, 0.7199, 0.537], ["O", "2i", 0.3715, 0.2078, 0.9704], ["O", "2i", 0.383, 0.5312, 0.2641], ["O", "2i", 0.4914, 0.8756, 0.328]], "relaxed_in": "r²SCAN", "starting_structure": "a measured one from the Crystallography Open Database"}, "ground_state": {"method": "r²SCAN", "program": "dft", "energy_above_hull_meV_per_atom": 11, "magnetic_order": "antiferromagnetic"}, "notes_on_the_results": {"notes": ["Every transition is moved up by 2.47 eV, which makes the least direct gap 3.84 eV, as in HSE06. That is also its band gap.", "The transition across r²SCAN's least direct gap is forbidden or nearly so: its Kane energy 2|p|²/m is under 0.01 eV. No transition at that point up to 3.0 eV higher has a mean Kane energy of 1 eV.", "The polarisations' onsets lie close together: their spread, from where one reaches 1 per μm to where all do, is 0.05 eV.", "Up to 11 eV, the mean ε₂, smoothed, has peaks of 3.0 at 4.4 eV, 3.0 at 5.0 eV and 1.1 at 7.8 eV.", "The shift exceeds the gap that it corrects, so the strength of the absorption near the edge is uncertain. Where that absorption is strong, the index is uncertain too, even at long wavelengths. In a magnet one shift for all transitions is crude, and those within an ion's own shell, which colour many such crystals, are missing. Local fields, which are strong in a molecule or a molecular ion, would lower the index most along its bonds, and can halve the birefringence.", "The remaining notes are on the crystal's structure and ground state.", "Without a U, the gap in r²SCAN of a compound with moments on an open d shell can be several times too narrow."]}, "run_times": {"this_property": ["HSE06 single point with band energies (60 atoms, 8 k-points, bands at 6 k-points, spin-polarised): 2.2 min on 32 vCPUs (AMD EPYC).", "r²SCAN single point with independent-particle optics, 2 runs (60 atoms, 64 k-points, spin-polarised): 2.5 min (1 k-point for the optics, 73 empty bands) and 51 min (156 empty bands) on 16 vCPUs (AMD EPYC).", "Together these used 15 vCPU-hours."]}}